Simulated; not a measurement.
{"material": "amorphous Zr₀.₇Al₀.₃O₁.₁₃N₀.₄₈ on 4H-SiC", "family": "amorphous insulators on GaN and silicon carbide", "design": {"channel": "4H-SiC", "host": "Zr", "guest": "Al", "share": 0.3, "nitrogen": 0.3}, "what": "one cell of amorphous Zr₀.₇Al₀.₃O₁.₁₃N₀.₄₈", "formula": "Al12Zr29N20O46", "method": "Quenched from the melt with the learned potential PET-MAD, which also gave the vibrations, and relaxed with its cell in r²SCAN (our DFT code). The gap with vibrations is from one snapshot, so its difference from the gap at rest is noisy. A gap is at Γ. It passes over one filled level for every 20 anions, and up to as many empty ones that are spread over fewer than ten atoms. The optical permittivity is from r²SCAN in VASP.", "check_against_measurements": {"summary": "Barriers for holes were compared with 18 photoemission values from three groups, mostly of simple oxides on GaN. A change of insulator within one group's values was 0.63 eV off, against 1.03 eV for predicting no change, but among the metal oxides alone it was hardly better than predicting no change. Barriers for electrons failed the same check (1.6 eV off, no better than no change), and oxynitrides, the interface's own dipole and the other properties are unchecked.", "properties": {"barrier for holes": {"bar": "missed, with an error in a change of 0.63 eV, where 0.5 was allowed and predicting no change gives 1.03", "least_change_taken_as_resolved": "0.65 eV"}}, "failed": {"barrier for electrons": "an error in a change of 1.63 eV, against a bar of 0.50 and 1.60 for predicting no change"}}, "known_limit": "Against 12 measured cases on GaN and SiC, ten of this method's conduction edges were within about 0.8 eV, as often high as low. MgO's was about 3 eV too low, and that of an oxide of Al and Ti 1.5 eV too high. So a change in the barrier for electrons between insulators was no better than predicting none.", "caveats": ["By our own rule, a cell is partly crystallised if its cations' strongest Bragg peak is over half a perfect crystal's. Glassy ones have 0.15 to 0.4 of it, and some lie between.", "The hybrid's gaps of these glasses can miss those of real films by about 2 eV either way. Silica's is 9.9 eV against a measured 8.9 (Afanas'ev and Stesmans, 2000), and MgO's barriers on GaN are 2.3 eV for holes and 0.1 for electrons, against a measured 1.2 and 2.8 (Supardan and colleagues, 2019)."], "quench_ps": 14.1, "partly_crystallised": false, "density_g_cm3": 4.601, "optical_permittivity_zz": 4.791, "gap_ev": {"r2scan": 3.128, "hse06": 3.959, "dielectric_dependent_pbe0": 4.379, "dielectric_dependent_pbe0_with_vibrations": 4.218}, "cations": {"Al": {"anions_around": 4.417, "median_bond_angstrom": 1.844}, "Zr": {"anions_around": 6.0, "median_bond_angstrom": 2.155}}, "largest_force_left_ev_angstrom": 0.035, "structure_from_learned_potential": {"lattice_angstrom": [[11.283, 0.0, 0.0], [0.0, 11.283, 0.0], [0.0, 0.0, 11.283]], "sites_fractional": [["O", 0.2785, 0.4629, 0.1871], ["Zr", 0.6594, 0.0206, 0.5206], ["O", 0.8546, 0.5204, 0.6893], ["N", 0.2687, 0.0503, 0.7296], ["N", 0.9767, 0.7915, 0.8025], ["O", 0.5053, 0.627, 0.5667], ["Al", 0.9508, 0.7234, 0.9529], ["Zr", 0.332, 0.0118, 0.5754], ["Zr", 0.4779, 0.1875, 0.067], ["Al", 0.8749, 0.0425, 0.3069], ["Al", 0.9649, 0.4215, 0.6359], ["Al", 0.4008, 0.0673, 0.2929], ["Zr", 0.5573, 0.2446, 0.6755], ["N", 0.855, 0.6937, 0.272], ["O", 0.663, 0.5363, 0.8187], ["O", 0.1739, 0.7102, 0.1125], ["Zr", 0.7908, 0.7928, 0.4113], ["O", 0.7991, 0.67, 0.94], ["O", 0.0913, 0.4657, 0.7139], ["Zr", 0.6242, 0.7329, 0.8886], ["O", 0.824, 0.4664, 0.199], ["O", 0.6327, 0.7451, 0.3087], ["Zr", 0.4429, 0.5125, 0.1852], ["Al", 0.6712, 0.0403, 0.9235], ["O", 0.6161, 0.5322, 0.0778], ["O", 0.6545, 0.777, 0.0708], ["N", 0.1277, 0.9377, 0.5545], ["O", 0.9887, 0.03, 0.7219], ["N", 0.4505, 0.7047, 0.8535], ["Zr", 0.8448, 0.1532, 0.7786], ["Zr", 0.0776, 0.6491, 0.7359], ["Zr", 0.8508, 0.3078, 0.0973], ["O", 0.6463, 0.904, 0.8467], ["Zr", 0.6079, 0.8958, 0.2017], ["O", 0.2364, 0.5446, 0.9513], ["N", 0.4461, 0.9074, 0.2944], ["N", 0.6076, 0.043, 0.0793], ["N", 0.174, 0.8153, 0.3397], ["Zr", 0.3347, 0.4183, 0.8645], ["O", 0.407, 0.6665, 0.1021], ["O", 0.2604, 0.4651, 0.4568], ["N", 0.7909, 0.0333, 0.6379], ["Zr", 0.8185, 0.874, 0.7396], ["Zr", 0.6801, 0.5618, 0.6241], ["O", 0.9388, 0.2967, 0.7219], ["O", 0.8133, 0.414, 0.9427], ["Zr", 0.6116, 0.3049, 0.3919], ["N", 0.7166, 0.9954, 0.327], ["Al", 0.6969, 0.1429, 0.1927], ["O", 0.5219, 0.1727, 0.2844], ["O", 0.4037, 0.28, 0.5852], ["Al", 0.2309, 0.0086, 0.079], ["O", 0.9372, 0.896, 0.3243], ["O", 0.9532, 0.8521, 0.0507], ["Zr", 0.4105, 0.4477, 0.5353], ["N", 0.6664, 0.2705, 0.0773], ["O", 0.6379, 0.8399, 0.5169], ["O", 0.1297, 0.6584, 0.5518], ["O", 0.9669, 0.0847, 0.4323], ["N", 0.1481, 0.0367, 0.9396], ["N", 0.669, 0.18, 0.8226], ["Zr", 0.7663, 0.6309, 0.1221], ["N", 0.1029, 0.9985, 0.1809], ["N", 0.8669, 0.1232, 0.1621], ["O", 0.3406, 0.5162, 0.7006], ["O", 0.0304, 0.3879, 0.063], ["O", 0.7495, 0.2679, 0.2976], ["Zr", 0.3151, 0.782, 0.2252], ["Zr", 0.6226, 0.395, 0.948], ["Zr", 0.1253, 0.526, 0.129], ["Zr", 0.1244, 0.9974, 0.3621], ["N", 0.2189, 0.7527, 0.7882], ["O", 0.2883, 0.0784, 0.4018], ["Al", 0.9628, 0.9918, 0.5668], ["Zr", 0.0409, 0.3634, 0.8783], ["O", 0.3186, 0.8789, 0.0591], ["Al", 0.1905, 0.7965, 0.5015], ["O", 0.5057, 0.0573, 0.608], ["Al", 0.8259, 0.5395, 0.8461], ["O", 0.9931, 0.4488, 0.4873], ["N", 0.6089, 0.4062, 0.5722], ["O", 0.6596, 0.1989, 0.5229], ["Al", 0.2548, 0.1409, 0.8614], ["Zr", 0.8917, 0.5318, 0.3487], ["O", 0.8891, 0.8449, 0.5597], ["Zr", 0.0212, 0.7727, 0.2138], ["O", 0.7788, 0.6129, 0.4775], ["N", 0.2066, 0.2965, 0.8628], ["O", 0.3981, 0.1449, 0.9249], ["O", 0.9428, 0.2112, 0.9425], ["O", 0.4971, 0.437, 0.3467], ["O", 0.987, 0.5659, 0.8775], ["O", 0.3979, 0.6558, 0.3258], ["Zr", 0.9774, 0.0351, 0.0341], ["O", 0.7129, 0.7302, 0.7224], ["O", 0.9635, 0.6362, 0.087], ["O", 0.4439, 0.3784, 0.0324], ["Zr", 0.3017, 0.7213, 0.9606], ["Zr", 0.4948, 0.7612, 0.4358], ["Al", 0.1269, 0.5334, 0.4473], ["N", 0.0638, 0.5733, 0.3004], ["N", 0.3522, 0.8222, 0.5524], ["O", 0.4992, 0.3607, 0.8106], ["Zr", 0.1329, 0.9357, 0.7718], ["O", 0.832, 0.0087, 0.9015], ["O", 0.3362, 0.1054, 0.1541], ["Zr", 0.3737, 0.6941, 0.6942]]}, "structure_after_r2scan": {"lattice_angstrom": [[11.409, -0.109, -0.003], [-0.109, 11.343, -0.041], [-0.003, -0.041, 11.115]], "sites_fractional": [["O", 0.2739, 0.4675, 0.1865], ["Zr", 0.6623, 0.0236, 0.5182], ["O", 0.8493, 0.5155, 0.6893], ["N", 0.2726, 0.047, 0.7326], ["N", 0.9764, 0.7945, 0.8016], ["O", 0.504, 0.6254, 0.5661], ["Al", 0.9486, 0.7241, 0.953], ["Zr", 0.3365, 0.0102, 0.5774], ["Zr", 0.4802, 0.1865, 0.0713], ["Al", 0.8786, 0.0437, 0.3068], ["Al", 0.961, 0.4224, 0.6359], ["Al", 0.4023, 0.0637, 0.295], ["Zr", 0.5575, 0.2436, 0.6768], ["N", 0.8582, 0.6948, 0.2745], ["O", 0.6614, 0.5377, 0.8212], ["O", 0.1735, 0.71, 0.111], ["Zr", 0.7932, 0.7937, 0.4131], ["O", 0.7976, 0.6714, 0.9411], ["O", 0.0865, 0.4688, 0.7147], ["Zr", 0.6223, 0.7309, 0.8873], ["O", 0.8212, 0.4696, 0.2006], ["O", 0.6354, 0.7474, 0.3065], ["Zr", 0.438, 0.5137, 0.1884], ["Al", 0.6705, 0.0378, 0.9187], ["O", 0.6135, 0.5357, 0.0845], ["O", 0.6562, 0.7794, 0.0693], ["N", 0.1275, 0.9342, 0.5576], ["O", 0.9927, 0.0352, 0.7232], ["N", 0.4487, 0.7061, 0.8491], ["Zr", 0.8461, 0.1519, 0.7747], ["Zr", 0.074, 0.6521, 0.7348], ["Zr", 0.8483, 0.3102, 0.099], ["O", 0.6475, 0.9004, 0.8421], ["Zr", 0.6084, 0.8973, 0.2], ["O", 0.2359, 0.542, 0.9483], ["N", 0.449, 0.9058, 0.2962], ["N", 0.6077, 0.0425, 0.0771], ["N", 0.1753, 0.8192, 0.337], ["Zr", 0.3369, 0.4162, 0.8677], ["O", 0.4061, 0.667, 0.1006], ["O", 0.2581, 0.4618, 0.4584], ["N", 0.7992, 0.0277, 0.6308], ["Zr", 0.8185, 0.8714, 0.7394], ["Zr", 0.6778, 0.5609, 0.6247], ["O", 0.9381, 0.2968, 0.7201], ["O", 0.8079, 0.4172, 0.9462], ["Zr", 0.6117, 0.3045, 0.3906], ["N", 0.719, 0.0003, 0.3252], ["Al", 0.7009, 0.1405, 0.1919], ["O", 0.521, 0.171, 0.2857], ["O", 0.403, 0.2746, 0.5854], ["Al", 0.2289, 0.0068, 0.0803], ["O", 0.9352, 0.8977, 0.3251], ["O", 0.9524, 0.8539, 0.0505], ["Zr", 0.4084, 0.4407, 0.5341], ["N", 0.6667, 0.2683, 0.0737], ["O", 0.6408, 0.8431, 0.518], ["O", 0.1346, 0.6577, 0.5508], ["O", 0.9729, 0.0852, 0.433], ["N", 0.1475, 0.0402, 0.9409], ["N", 0.6705, 0.1711, 0.8128], ["Zr", 0.7648, 0.6348, 0.1255], ["N", 0.0997, 0.9976, 0.1814], ["N", 0.87, 0.1255, 0.162], ["O", 0.3424, 0.5091, 0.702], ["O", 0.0259, 0.3912, 0.0617], ["O", 0.7484, 0.2705, 0.2933], ["Zr", 0.3167, 0.7799, 0.2265], ["Zr", 0.6205, 0.3999, 0.9548], ["Zr", 0.1224, 0.5295, 0.1296], ["Zr", 0.1259, 0.0009, 0.363], ["N", 0.2172, 0.7525, 0.788], ["O", 0.2907, 0.0754, 0.4039], ["Al", 0.9642, 0.9907, 0.5676], ["Zr", 0.0443, 0.3623, 0.8764], ["O", 0.3141, 0.8779, 0.0602], ["Al", 0.1921, 0.797, 0.5], ["O", 0.5075, 0.0572, 0.6033], ["Al", 0.8239, 0.5396, 0.8479], ["O", 0.9924, 0.4498, 0.4867], ["N", 0.6049, 0.4046, 0.5726], ["O", 0.6636, 0.2013, 0.5227], ["Al", 0.2557, 0.1421, 0.8631], ["Zr", 0.8928, 0.5346, 0.3506], ["O", 0.8937, 0.8403, 0.5608], ["Zr", 0.0221, 0.7771, 0.2121], ["O", 0.7775, 0.6133, 0.4786], ["N", 0.2065, 0.2963, 0.8609], ["O", 0.3977, 0.1514, 0.9263], ["O", 0.9426, 0.2129, 0.94], ["O", 0.4933, 0.4312, 0.3469], ["O", 0.9825, 0.5713, 0.8769], ["O", 0.3999, 0.6559, 0.3269], ["Zr", 0.9767, 0.0375, 0.032], ["O", 0.7139, 0.7271, 0.7209], ["O", 0.9626, 0.6391, 0.0885], ["O", 0.4446, 0.3778, 0.0404], ["Zr", 0.3011, 0.7206, 0.9596], ["Zr", 0.4982, 0.7613, 0.4379], ["Al", 0.1281, 0.5313, 0.4474], ["N", 0.0645, 0.5753, 0.3015], ["N", 0.353, 0.8205, 0.5505], ["O", 0.5015, 0.3576, 0.8156], ["Zr", 0.1319, 0.9369, 0.7694], ["O", 0.8304, 0.0089, 0.9], ["O", 0.3376, 0.1001, 0.1559], ["Zr", 0.3685, 0.6886, 0.6908]]}, "run_times": ["r²SCAN and HSE06 on the channel's crystal in our DFT code (8 atoms): 8 s on 16 vCPUs (Intel Xeon).", "melt, quench and vibrations of the glass with PET-MAD, 6 runs (107 atoms): 2,215 to 2,311 s each on 4 vCPUs (AMD EPYC).", "r²SCAN relaxation of the glass in our DFT code, 6 runs (107 atoms): 127 to 222 s each on 16 vCPUs (AMD EPYC, Intel Xeon).", "levels of the glass in our DFT code, once with HSE06 and twice with dielectric-dependent PBE0, 6 runs (107 atoms): 188 to 457 s each on 16 vCPUs (AMD EPYC, Intel Xeon).", "melt and quench of the insulator on the channel with PET-MAD, 10 runs (283 atoms): 1,359 to 3,996 s each on 16 vCPUs (AMD EPYC).", "r²SCAN relaxation of the stack in our DFT code, 10 runs (379 atoms): 207 to 467 s each on 16 vCPUs (AMD EPYC, Intel Xeon)."]}